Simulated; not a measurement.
{"property": "core-level binding energies and their shifts (XPS)", "surface": "bare W(110)", "species": "HCl (hydrogen chloride), after a reaction on the surface. It is split into Cl (bonded to the surface's W) and H (bonded to the surface's W). Within the adsorbate 1 Cl–H bond opened.", "structure_from": "r²SCAN+rVV10 in our DFT code relaxed it, after a search with a learned potential. That search was for the whole adsorbate and met this product on the way, so other products may lie lower, and the barrier to it wasn't calculated. In that functional it lies at -3.04 eV from the clean slab and the free adsorbate.", "series": ["Core levels of the products of the adsorption of the hydrides of Si, P, S and Cl on bare W(110), changing the element", "Core levels of the products of the adsorption of the hydrogen halides on bare W(110), changing the halogen", "Core levels of the products of the adsorption of chlorinating gases on bare W(110), changing the gas", "Core levels of the products of the adsorption of HCl on the close-packed faces of bare metals, changing the metal", "Core levels of the products of the adsorption of HCl on the metals, nitrides and oxides that meet in selective deposition, changing the surface"], "slab": "The slab was cut from the bulk crystal, with 4 atomic layers. The lowest 2 are held at the bulk's places. Here its cell has 64 W, Cl and H in all, on 1.13 nm², which makes 0.88 of the added species per nm².", "definition": "A binding energy is the energy that takes one electron out of that atom's core shell, with the other electrons relaxed and the nuclei held, as in the main line of an X-ray photoelectron spectrum (XPS). It counts from the Fermi level. For a shift from a gas, the clean face's work function is added. A shift is this line less the other, so that a positive one is a higher binding energy. Its initial-state part is the change in the depth of the shell's Kohn–Sham level without a hole, and its final-state part is the rest, which is negative where the hole is better screened. Satellites, multiplets and vibrations are left out.", "method": "Plane-wave PAW DFT in VASP 6.6.1, in r²SCAN, RPBE and PBEsol, all on that one structure, with a cutoff of 450 eV, real-space projectors, Gaussian smearing of 0.15 eV, a Γ-centred 3×3 mesh, and the Coulomb kernel cut off across the vacuum. The PAW files are W_sv_GW, Cl_GW and H. Each energy is the difference of two self-consistent total energies, with and without the hole (ΔSCF). The hole is spherical and has no spin, and the rest of the core is frozen. The runs have no spin. The electron goes to the Fermi level. Our own classical correction, for a charge and its mirror image with the calculated dipole, takes out the repulsion of the hole's periodic images. Charges are Bader's, from critic2, and count the hole's own. They're only a rough guide to a shift, since a hole makes its atom's basin swell, and the border between two atoms of one element moves easily. So a species' gain of Bader electrons overstates what the hole draws from the slab, most of all where its atom is bonded to the surface. A bond here is a distance within about 0.4 Å of the sum of two covalent radii.", "scale": "The calculation gives only differences, so each functional is made to match one measured line of each element, which no shift depends on: Cl 2p3/2 at 207.39 eV in HCl gas (as given by Beach, 1985); W 4f7/2 at 31.4 eV from the Fermi level in tungsten (as given by the X-Ray Data Booklet).", "known_errors": "Our lab check was on faces of metals, clean and with atoms or small molecules. r²SCAN missed 19 measured shifts of the substrate's own top atoms by 0.07 eV on average, or 20% of their mean size (RPBE by 0.06 eV and PBEsol by 0.06 eV), and by 0.1 at most, and had the right sign in 15 of the 15 of 0.2 eV or more. It missed 34 binding energies by 0.20 eV on average, or 0.05% (RPBE by 0.26 eV and PBEsol by 0.27 eV), and by 0.7 at most. In a change of those from one species or surface to another it missed by 0.29 eV, or 23% of the changes' mean size. That met our own marks. It had no case like this one, with such a species on this sort of substrate, so these values' errors may be larger. On the molecules by which we chose the PAW files, r²SCAN's shifts differed on average from those of all-electron PySCF, whose whole core relaxes, by 0.09 eV for Cl (3%; 7 molecules; 0.03 eV in the final-state part alone) and 0.07 eV for W (1%; 4 molecules; 0.03 eV in the final-state part alone). In tests on Al, Cu or Ru, a line moved by 0.02 eV on average and 0.07 at most with the holes twice as far apart, at the same coverage (6 holes, in PBEsol); by 0.01 eV on average and 0.02 at most with a finer k-mesh (6 holes, in PBEsol); by 0.04 eV on average and 0.14 at most with a cutoff of 600 eV and exact projectors (6 holes, in r²SCAN). At the top of a tall species the holes' distance moved one by 0.11 eV. No thicker slab of a metal was tested. No shift of a surface species from a free molecule was checked against measurements, and such a one also has the error of the face's vacuum level. The lines are for this coverage, and include the field of the species in the other cells. In three PBEsol tests outside metals, a quarter of the coverage moved a line by 0.14 to 0.37 eV, or 14 to 27% of the species' change to the vacuum level. A line also depends on its structure: bonds 0.02 Å shorter moved one molecule's Hf 4f by 0.22 eV.", "substrate": {"about": "Its own lines are of a hole in a supercell of 64 atoms of the bulk crystal, at the slab's calculated lattice. The scales' crystals have lattices of their own, so even a pure metal's line can differ a little from the one that sets its scale.", "binding_energy_eV": {"W 4f7/2": {"r²SCAN": 31.39, "RPBE": 31.39, "PBEsol": 31.39}}, "clean_face's_work_function_eV": {"r²SCAN": 4.92, "RPBE": 4.68, "PBEsol": 4.92}, "work_function_with_the_species_in_r²SCAN_eV": 4.74}, "lines": [{"line": "Cl 2p3/2", "atom": "Cl1", "which_is": "Cl, bonded to 3 W of the surface", "atoms_like_it_with_itself": 1, "bond_lengths_ang": {"surface W": [2.48, 2.57, 2.59]}, "height_over_the_clean_face's_outermost_heavy_atom_ang": 1.9, "binding_energy_eV": {"r²SCAN": 199.58, "RPBE": 199.63, "PBEsol": 199.66}, "shifts": [{"from": "free HCl's Cl bonded to H", "eV": {"r²SCAN": -2.89, "RPBE": -3.07, "PBEsol": -2.81}, "initial-state_part_in_r²SCAN_eV": 1.49, "final-state_part_in_r²SCAN_eV": -4.38}], "in_r²SCAN": {"bader_charge_without_and_with_the_hole_e": [-0.63, -0.12], "species'_gain_of_bader_electrons_with_the_hole": 0.49, "correction_for_the_hole's_images_already_included_eV": -0.01}}, {"line": "W 4f7/2", "atom": "W2", "which_is": "surface W bonded to H and 10 W, and to Cl of the species", "atoms_like_it_with_itself": 1, "bond_lengths_ang": {"H": [2.03], "W": "2.71 to 3.18", "species Cl": [2.59]}, "height_over_the_clean_face's_outermost_heavy_atom_ang": 0.0, "binding_energy_eV": {"r²SCAN": 31.33, "RPBE": 31.32, "PBEsol": 31.32}, "shifts": [{"from": "the substrate's own line", "eV": {"r²SCAN": -0.06, "RPBE": -0.07, "PBEsol": -0.07}, "initial-state_part_in_r²SCAN_eV": 0.16, "final-state_part_in_r²SCAN_eV": -0.22}], "in_r²SCAN": {"bader_charge_without_and_with_the_hole_e": [0.24, -0.32], "correction_for_the_hole's_images_already_included_eV": 0.0}}, {"line": "W 4f7/2", "atom": "W3", "which_is": "surface W bonded to H and 10 W", "atoms_like_it_with_itself": 2, "bond_lengths_ang": {"H": [1.92], "W": "2.66 to 3.18"}, "height_over_the_clean_face's_outermost_heavy_atom_ang": 0.0, "binding_energy_eV": {"r²SCAN": 31.18, "RPBE": 31.19, "PBEsol": 31.19}, "shifts": [{"from": "the substrate's own line", "eV": {"r²SCAN": -0.21, "RPBE": -0.21, "PBEsol": -0.2}, "initial-state_part_in_r²SCAN_eV": -0.08, "final-state_part_in_r²SCAN_eV": -0.13}], "in_r²SCAN": {"bader_charge_without_and_with_the_hole_e": [0.13, -0.45], "range_of_the_like_atoms'_initial-state_shifts_from_this_one_eV": [0.0, 0.11], "correction_for_the_hole's_images_already_included_eV": 0.0}}, {"line": "W 4f7/2", "atom": "W4", "which_is": "surface W bonded to 10 W, and to Cl of the species", "atoms_like_it_with_itself": 2, "bond_lengths_ang": {"W": "2.67 to 3.18", "species Cl": [2.48]}, "height_over_the_clean_face's_outermost_heavy_atom_ang": 0.0, "binding_energy_eV": {"r²SCAN": 31.23, "RPBE": 31.24, "PBEsol": 31.25}, "shifts": [{"from": "the substrate's own line", "eV": {"r²SCAN": -0.16, "RPBE": -0.15, "PBEsol": -0.14}, "initial-state_part_in_r²SCAN_eV": 0.0, "final-state_part_in_r²SCAN_eV": -0.16}], "in_r²SCAN": {"bader_charge_without_and_with_the_hole_e": [0.16, -0.41], "range_of_the_like_atoms'_initial-state_shifts_from_this_one_eV": [0.0, 0.09], "correction_for_the_hole's_images_already_included_eV": 0.0}}], "agreement_of_the_functionals": {"shifts_whose_sign_they_agree_on": 3, "shifts_whose_sign_they_disagree_on": 0, "other_shifts_within_0.1_eV_of_zero_in_one_or_more": 1, "their_mean_span": "0.08 eV, or 9% of the shifts' mean size"}, "clean_face's_top_atoms'_binding_energies_in_r²SCAN_eV": ["W bonded to 10 W, 0.0 Å deep: 31.16", "W bonded to 14 W, 2.2 Å deep: 31.40"], "structure": {"about": "In Å, with z along the outward normal. The atoms with lines are numbered, and the rest of the species and the slab's nearest atoms follow.", "cell_ang": [[10.951, 0.0, 0.0], [-3.65, 10.325, 0.0], [0.0, 0.0, 19.0]], "atoms": ["Cl1 0.00 0.00 0.00", "W2 -1.55 -0.87 -1.87", "W3 -0.58 -3.51 -1.93", "W4 1.29 -0.94 -1.90", "H -1.86 -2.59 -0.83", "W 0.29 1.71 -1.90", "W -1.51 -4.77 -4.09", "W 0.31 -2.18 -4.08", "W 3.96 -0.89 -1.93", "W 2.13 -3.48 -1.93", "W 2.13 0.40 -4.08", "W 0.31 -6.05 -1.93", "W -0.60 0.39 -4.07", "W -4.26 -0.87 -1.93", "W -2.43 -2.19 -4.10", "W -2.48 1.72 -1.93", "W -3.35 -3.47 -1.91", "W 3.05 -2.19 -4.09", "W 1.23 -4.77 -4.10", "W -3.34 0.39 -4.09", "W -2.42 -6.06 -1.93", "W 3.06 1.69 -1.94"]}, "run_times": ["the ground state of a slab in VASP, in PBEsol and then RPBE and then r²SCAN (66 atoms): 2,867 s on 16 vCPUs (AMD EPYC).", "a core hole of a slab in VASP, in PBEsol and then RPBE and then r²SCAN, 4 runs (66 atoms): 3,788 to 5,223 s each on 16 vCPUs (AMD EPYC, Intel Xeon)."]}